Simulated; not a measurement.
{"formula": "AgCuF3", "space_group": "C2/c", "property": "relaxed structure and formation energy", "method": {"name": "r²SCAN+U (U = 3 eV on Cu)", "program": "dft", "known_error": "On oxides, oxysalts and halides of mono- and divalent Cu in our tests, each left out of the fit of its elements' energies, it missed measured formation enthalpies by 0.02 eV per atom on average. Its competing phases and elements may have used any of our builds. Put on one zero, their energies agreed within 0.13 meV per atom in nine of ten, but about one magnetic run in fifty ended in another state."}, "notes": ["A learned potential took the relaxation's first steps, and DFT finished it. No distortion of lower symmetry was looked for, except any that an order of spins or orbitals brings, so the crystal may be unstable against one.", "The hull is built from a list of measured and predicted phases of these elements, in the same method. Most of those were relaxed by a learned potential and then loosely by DFT, which in a few left the potential's cell as it was.", "The energies of the metals with a U, and of O₂, F₂ and Cl₂, each have a shift that is fitted to measured formation enthalpies.", "A label such as F1 counts that element's sites, in the structure's order.", "The formation energy is relative to fcc Ag, Cu's fitted energy and F₂'s fitted energy.", "Its gap is called direct or indirect in the zone of the magnetic cell, which is twice as large as the crystal's primitive cell and folds its bands.", "In our tests on five chlorides and bromides, the gap in r²SCAN with a U was up to 1.5 eV too narrow. We have tested no fluoride, whose gap may be several eV too narrow.", "r²SCAN+U can choose the wrong magnetic order, or give one to a crystal that really has none.", "Where Cu is beyond divalent, the gap and the moments can be false: r²SCAN with a U gave both to LaCuO₃, whose films are paramagnetic metals (Wang et al., arXiv:2504.07369, 2025).", "With a U, an order of the d orbitals can distort a crystal far more than it really does."], "caution": "Some of these results are doubtful; see the notes after them.", "values": {"formation_energy_eV_per_atom": -1.607, "energy_above_hull_meV_per_atom": 1, "band_gap_eV": 2.23, "gap_is_direct": false, "least_direct_gap_eV": 2.3, "density_g_per_cm3": 6.12, "volume_Å3_per_atom": 12.4, "magnetic_order": "antiferromagnetic", "kind_of_order_is_decided_in_this_method": true, "net_moment_μB_per_formula_unit": 0.0, "dimensions_of_bonding": 3, "is_polar": false, "nearest_neighbours_Å": {"Cu–F": 1.89, "Ag–F": 2.36}, "neighbours": {"Ag": "7 F (5 at 2.36 to 2.52 and 2 at 2.91 Å) [4 more F at 3.07 Å]", "Cu": "6 F (2 at 1.89, 2 at 1.97 and 2 at 2.24 Å) [CuF₆ octahedron, uneven bonds]", "F1": "2 Cu at 1.97 Å (147° apart) and 3 Ag (1 at 2.36 and 2 at 2.91 Å)", "F2": "2 Cu at 1.89 and 2.24 Å (158° apart) and 2 Ag at 2.50 and 2.52 Å"}, "shortest_distances_of_other_pairs_Å": {"Ag–Cu": 3.41, "Cu–Cu": 3.77, "Ag–Ag": 3.78}, "lowest_mixture_of_other_formulas": [{"formula": "Ag2CuF4", "space_group": "P2_1/c", "share_of_atoms": 0.7, "formation_energy_eV_per_atom": -1.491, "structure_is_from": "our own calculations"}, {"formula": "CuF2", "space_group": "P2_1/c", "share_of_atoms": 0.3, "formation_energy_eV_per_atom": -1.878, "structure_is_from": "the Materials Project"}], "energy_above_that_mixture_meV_per_atom": 1}, "structure": {"cell": {"a": 9.427, "b": 5.764, "c": 5.698, "beta": 126.79}, "sites": [["Ag", "4e", 0, 0.2437, 0.25], ["Cu", "4c", 0.25, 0.25, 0], ["F", "4e", 0, 0.6538, 0.25], ["F", "8f", 0.1991, 0.0227, 0.1784]], "relaxed_in": "r²SCAN+U (U = 3 eV on Cu)", "before_relaxation": {"source": "a calculated one from the Alexandria database", "space_group": "Imma", "cell": {"a": 5.67, "b": 7.931, "c": 5.687}, "sites": [["Ag", "4e", 0, 0.25, 0.494], ["Cu", "4a", 0, 0, 0], ["F", "4e", 0, 0.25, 0.9157], ["F", "8g", 0.25, 0.0443, 0.25]]}}, "notes_on_the_results": {"notes": ["The crystal's relaxation began in space group Imma with 10 atoms in the primitive cell, and didn't keep that symmetry.", "Through its 7 F, Ag shares edges with 4 Ag and 6 Cu, and corners with 2 Ag and 2 Cu. Through its 6 F, Cu shares edges with 6 Ag, and corners with 2 Ag and 6 Cu (Cu–F–Cu 147 to 158°).", "Another structure of this formula, one from the Materials Project in space group P-1, is level with the crystal, and has nearly the same volume.", "Occupations of the d shells' natural orbitals, out of 1 for each spin, with U = 3 eV on Cu: Cu, majority 1.00 × 3, 0.99 × 2 and minority 1.00 × 3, 0.99, 0.22.", "The electrons with a U may settle in several states, and this is the lowest that a search found in this cell. The orbitals with a U have less symmetry than the starting structure, and the atoms were free to follow."]}, "run_times": {"relaxation_and_ground_state": ["The learned potential PET-MAD, first guess at the structure, which DFT may not use (10 atoms): 12 s on 4 vCPUs (AMD EPYC).", "r²SCAN+U single point, 2 runs (10 atoms, 4×4×4 k-mesh, spin-polarised): 21 to 22 s each on 4 vCPUs (AMD EPYC).", "r²SCAN+U search for the lowest filling of the orbitals, 3 runs (spin-polarised, light settings): from 14 s (20 atoms, 12 k-points) to 2.5 min (10 atoms, 3×3×3 k-mesh) on 4 vCPUs (AMD EPYC), summing to 3.2 min.", "r²SCAN+U single point, 18 runs: from 7 s (10 atoms, 48 k-points, light settings) to 31 s (20 atoms, 30 k-points, spin-polarised, light settings) on 4 vCPUs (AMD EPYC), summing to 4.7 min.", "r²SCAN+U single point, 4 runs (spin-polarised): from 11 s (20 atoms, 30 k-points, light settings) to 21 s (20 atoms, 150 k-points) on 16 vCPUs (AMD EPYC), summing to 57 s.", "r²SCAN+U relaxation (10 atoms, 4×4×4 k-mesh, spin-polarised, 10 steps): 36 s on 4 vCPUs (AMD EPYC).", "r²SCAN+U relaxation, 2 runs (spin-polarised): 7 s (10 atoms, 4×4×4 k-mesh, 2 steps) and 40 s (20 atoms, 150 k-points, 6 steps) on 16 vCPUs (AMD EPYC).", "r²SCAN+U single point with band energies, 2 runs (20 atoms, 150 k-points, spin-polarised): 28 s (bands at 45 k-points) and 30 s (bands at 97 k-points) on 16 vCPUs (AMD EPYC).", "Together these used 81 vCPU-minutes."]}}